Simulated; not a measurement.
{"formula": "Y2O2S", "space_group": "P-3m1", "property": "dielectric response", "method": {"name": "r²SCAN perturbation theory, at 0 K", "program": "dft", "known_error": "In our tests against measurements, in r²SCAN, electronic permittivities of main-group and closed-shell compounds were typically 4% too high (65 crystals), and static ones under 20 were 4% off (85, mostly measured at room temperature)."}, "notes": ["The indices and the reflectance, at normal incidence, hold well below the gap and above the vibrations, and the polarisability is by Clausius and Mossotti's relation. A single permittivity is a mean over directions, and the single index and the reflectance follow from the mean electronic permittivity. The principal indices are listed lowest first, and the birefringence is their spread.", "Tensors have x along a and y in the plane of a and b, and a Born tensor is that of the atom at its site's listed position, with a row for each direction of the field.", "The listed frequencies are harmonic, at Γ and transverse, with each degenerate set given once. Stability away from Γ wasn't calculated.", "The remaining notes are on the crystal's structure and ground state.", "The gap in r²SCAN is typically 20 to 30% too narrow, by our tests."], "caution": "Some of these results are doubtful; see the notes after them.", "structure": {"cell": {"a": 3.792, "c": 6.6}, "sites": [["Y", "2d", "1/3", "2/3", 0.2831], ["O", "2d", "1/3", "2/3", 0.6292], ["S", "1a", 0, 0, 0]], "relaxed_in": "r²SCAN", "starting_structure": "a calculated one from the Materials Project"}, "values": {"static_permittivity": 13.2, "electronic_permittivity": 4.73, "ionic_permittivity": 8.51, "refractive_index": 2.18, "principal_refractive_indices": [2.166, 2.18, 2.18], "birefringence": 0.014, "reflectance_below_the_gap": 0.137, "electronic_polarisability_Å3_per_formula_unit": 10.9, "static_permittivity_tensor": [[13.1, 0, 0], [0, 13.1, 0], [0, 0, 13.6]], "electronic_permittivity_tensor": [[4.75, 0, 0], [0, 4.75, 0], [0, 0, 4.69]], "born_charges_e": [{"site": "Y", "mean": 3.75, "tensor": [[3.71, 0, 0], [0, 3.71, 0], [0, 0, 3.83]]}, {"site": "O", "mean": -2.64, "tensor": [[-2.61, 0, 0], [0, -2.61, 0], [0, 0, -2.69]]}, {"site": "S", "mean": -2.22, "tensor": [[-2.18, 0, 0], [0, -2.18, 0], [0, 0, -2.3]]}], "infrared_active_frequencies_cm-1": [209, 256, 374, 443], "permittivity_that_each_adds": [2.62, 2.32, 2.92, 0.64], "other_optical_frequencies_cm-1": [141, 255, 437, 470], "highest_polar_longitudinal_frequency_cm-1": 570}, "measured": ["Measured: refractive index 2.15.", "Measured: refractive index 2.16.", "Measured: static permittivity 18 (approximate value).", "Measured: static permittivity 18 (approximate)."], "ground_state": {"method": "r²SCAN", "program": "dft", "energy_above_hull_meV_per_atom": 0, "magnetic_order": "none"}, "notes_on_the_results": {"notes": ["The k-mesh may be coarse for the vibrations. It wasn't refined further, since a small error in their forces would change the static permittivity by under 4%.", "Of the 8.51 that the ions add to the mean permittivity, 2.92 comes from the vibration at 374 cm⁻¹ (kinetic energy 87% O and 12% Y), 2.62 from that at 209 cm⁻¹ (86% S and 14% Y) and 2.32 from that at 256 cm⁻¹ (70% S and 22% Y). The polar vibrations' mean frequency, weighted by what each adds and taken over inverse squares, is 267 cm⁻¹.", "The lowest optical vibration's kinetic energy is 96% Y, and the highest one's 97% O.", "The structure's symmetry forbids piezoelectricity."]}, "run_times": {"this_property": ["r²SCAN DFPT Γ-point phonons, permittivity and Born charges with their ground state (5 atoms, 144 k-points, further k-points of its own for the field's response): 19 s on 4 vCPUs (AMD EPYC)."]}}